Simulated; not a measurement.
{"formula": "Ba3Pd4Sn2", "space_group": "C2/m", "property": "orbital make-up of the electronic states", "method": {"name": "r²SCAN, with Löwdin's projections of the states", "program": "our DFT code", "known_error": "In our tests on 61 crystals, our DFT code and VASP agreed within 0.05 eV on a centre and 1 point on a share nine times in ten, but another choice of orbitals often changes a share by 10 to 60% of itself, and typically moves a centre by 0.1 eV, or by 0.3 for an early metal's d and 0.7 for a metal's p."}, "notes": ["Our DFT code projects the states on free atoms' orbitals, made orthogonal by Löwdin's method, and our own script averages over energy, so counts and shares are approximate.", "A shell's centre is the mean energy of the middle 80% of its filled states, over all its element's atoms, and its marks are the means around their 10% and 90% points. Its count includes its share of the bonds, so a formally empty shell has one too.", "Energies are from the Fermi level, and states are counted down to −12 eV, or −17 for Ba 5p, Sn 5s and Sn 5p. A shell may have gaps between its marks, so its centre is a mean and needn't be a level. Weight in a distant band can pull a mark far out, and the centre too.", "Densities of states are of both spins, and are converged to about 5%, except beside narrow peaks and in dips. Those at the Fermi level are averaged over about 0.1 eV, so beside a steep edge they take in its tail.", "The rest of the states lies in shells that aren't named, such as most elements' outer s, or in no orbital, as between the atoms. Most metals' empty p shells aren't projected on, so their neighbours' counts and shares take in part of that weight.", "The empty d shell of Ba is projected on for the shares, and not for the counts.", "The d shell of Ba is wide enough to take in part of the neighbours' states, so its weight at the Fermi level can be too high.", "These states are calculated without spin–orbit coupling, which would split Ba 5p and Sn 5p."], "structure": {"cell": {"a": 12.624, "b": 4.66, "c": 9.423, "beta": 110.19}, "sites": [["Ba", "2a", 0, 0, 0], ["Ba", "4i", 0.3693, 0, 0.3042], ["Pd", "4i", 0.1755, 0, 0.4411], ["Pd", "4i", 0.2748, 0, 0.9356], ["Sn", "4i", 0.3522, 0, 0.7027]], "relaxed_in": "r²SCAN", "starting_structure": "a calculated one from the Alexandria database"}, "values": {"filled_shells": {"Ba 5p": {"electrons_per_atom": 6.0, "centre_eV": -13.9, "lower_mark_eV": -14.1, "upper_mark_eV": -13.6}, "Pd 4d": {"electrons_per_atom": 9.5, "centre_eV": -2.77, "lower_mark_eV": -3.8, "upper_mark_eV": -1.7}, "Sn 5s": {"electrons_per_atom": 1.6, "centre_eV": -7.4, "lower_mark_eV": -8.3, "upper_mark_eV": -2.5}, "Sn 5p": {"electrons_per_atom": 3.2, "centre_eV": -2.31, "lower_mark_eV": -4.5, "upper_mark_eV": -0.3}}, "states_at_the_fermi_level_per_eV_per_atom": 0.57, "mean_states_per_eV_per_atom_in_ranges_from_the_fermi_level": {"−1.5 to 0 eV": 0.48, "−0.3 to 0 eV": 0.54, "0 to 0.3 eV": 0.53, "0 to 1.5 eV": 0.58}, "shares_at_the_fermi_level_percent": {"Sn 5p": 35, "Ba 5d": 26, "Pd 4d": 21, "Sn 5s": 2, "the rest": 15}, "states_at_the_fermi_level_per_eV_per_atom_of_its_element": {"Ba 5d": 0.44, "Pd 4d": 0.27, "Sn 5s": 0.057, "Sn 5p": 0.91}}, "ground_state": {"method": "r²SCAN", "program": "our DFT code", "energy_above_hull_meV_per_atom": 80, "magnetic_order": "none"}, "notes_on_the_results": {"notes": ["Within 1.5 eV of the Fermi level the density of states, per eV and atom and averaged over about 0.1 eV, is highest (0.78) at the upper end of that range. Within 1.5 eV of the Fermi level it is lowest (0.31) at −0.60 eV.", "The remaining notes are on the crystal's structure and ground state.", "Another structure of this formula, one from Alexandria in space group C2/m too but with its atoms arranged differently, lies 34 meV per atom below the crystal."]}, "run_times": {"this_property": ["Our DFT code, r²SCAN single point with density of states, 2 runs (9 atoms, 256 k-points, 1,800-point k-mesh for the density of states): 41 s to 1.9 min each on 16 vCPUs.", "Of these, the runs added for the analysis of the shells (methods run: r²SCAN) used 11 vCPU-minutes.", "Of these, the runs added for the analysis of the Fermi level (methods run: r²SCAN) used 31 vCPU-minutes.", "A calculation may also rest on runs that weren't added for it."]}}